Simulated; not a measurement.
{"formula": "Cu3POSe3", "space_group": "Cm", "property": "point defect", "of": {"defect": "interstitial O"}, "method": {"name": "r²SCAN supercell at one k-point, searched from several starting structures in PBEsol, corrected for its size, and set against HSE06's band edges", "program": "VASP 6.6.1, with our DFT code for the band edges and the permittivity, and pydefect 0.10.1 for the correction"}, "notes": ["Charges from 0 to −2 were calculated, in a supercell of 48 atoms whose images lie 9.9 Å apart. There, at one mean-value k-point, away from Γ, VASP relaxed eleven defect structures with PBEsol, and then, with r²SCAN, the best at each charge that the defect held. A relaxation stops, often at its first step in the second functional, once it is predicted to gain under 4 meV more in the first or 8 meV in the second, and that gain is counted. One that runs out of steps may have up to 50 meV left. The size correction (after Kumagai and Oba) uses a static permittivity of 9.6 to 15.2 by axis.", "Only its likeliest places were calculated, so a lower one may have been missed. Only the nearest neighbours are listed, so longer bonds may be left out.", "The remaining notes are on the crystal's structure and ground state.", "r²SCAN binds monovalent Cu in oxides too weakly against divalent Cu and the metal, by about 0.1 eV for each Cu atom in our test against measurement. So it makes Cu₂O unstable against CuO and Cu, though the real one is stable.", "r²SCAN puts Cu's and Ag's filled d levels too high, so such a compound's gap is typically 0.6 to 1.1 eV too narrow, and can close."], "caution": "Some of these results are doubtful; see the notes after them.", "structure": {"cell": {"a": 8.215, "b": 7.454, "c": 6.353, "beta": 129.07}, "sites": [["Cu", "2a", 0, 0, 0], ["Cu", "4b", 0.1694, 0.282, 0.5932], ["P", "2a", 0.6441, 0, 0.1264], ["O", "2a", 0.5835, 0, 0.31], ["Se", "2a", 0.9981, 0, 0.364], ["Se", "4b", 0.0346, 0.264, 0.8372]], "relaxed_in": "r²SCAN", "starting_structure": "a calculated one from the Open Quantum Materials Database"}, "values": {"host_band_gap_eV": 1.27, "stable_charges": [0], "further_charges_may_be_stable": true, "transition_levels": [], "formation_energy_with_fermi_level_at_valence_band_top_eV": {"0": 1.6, "-1": 3.21, "-2": 4.45}, "formation_energy_with_fermi_level_in_mid_gap_eV": 1.6, "growth_for_these_energies": {"favours_the_defect": "most", "chemical_potentials_from_elements_at_0_K_eV": {"O": -2.9}, "in_equilibrium_with": ["the phases into which the crystal would decompose, in its place", "solid CuP₂ from the Materials Project", "solid CuSe from our own calculations", "solid P₂O₅ from the Materials Project", "solid Cu₃PSe₄ from the Materials Project"]}}, "ground_state": {"method": "r²SCAN", "program": "our DFT code", "energy_above_hull_meV_per_atom": 122, "magnetic_order": "none"}, "notes_on_the_results": {"notes": ["Aligned by the mean electrostatic potential, HSE06's valence-band top lies 0.58 eV below r²SCAN's, and its conduction-band bottom 0.20 eV above r²SCAN's, whose gap is 0.49 eV with the supercell's settings. Unless it is said below, a deep level stays put while those edges move, so its depth changes by that edge's shift.", "The defect is neutral at every Fermi level, with no level in the gap. No negative state was found to be stable in the gap (though the crossing (0/−2) lies only 0.16 eV inside the conduction band).", "At a charge of 0, it has 1 P at 1.49 Å and 1 Cu at 2.05 Å, and one P atom has moved 1.0 Å towards it.", "At a charge of −2 it or the atoms near it can rearrange, but the best such structure that was found misses being stable by 0.31 eV where it comes nearest: it has 4 Cu at 1.92 to 2.08 Å, and 2 Cu atoms have moved 1.0 to 1.4 Å towards it.", "These energies put the crystal 122 meV per atom above its competing phases of other formulas, so it is taken as level with them, which narrows the chemical potentials' range or fixes them. From its element at 0 K, whatever else that would form, it costs 2.89 eV less.", "At a charge of 0 at least one starting structure didn't settle, or rearranged the whole cell, and is left out. No run was made at a positive charge, since the search stops where PBEsol shows no level of the defect's own for more holes, so such a state isn't ruled out.", "O₂ is taken as no richer than at 1000 K and 1 bar, and all else is at 0 K. No growth is in equilibrium with so unstable a crystal. Its own atoms' chemical potentials are on average 0.12 eV higher than those that are used, and one element's may be many times that, which would shift the formation energies, but not the levels."], "on_the_method": {"known_error": "This sort of defect wasn't checked systematically, but donors' levels deeper than 0.1 eV were 0.4 eV from measured ones on average, and anion vacancies' 0.6 eV; formation energies were 0.5 eV off for Schottky and Frenkel pairs, nearly all in halides, and a like calculation of neutral oxygen vacancies was 0.8 eV off."}}, "run_times": {"this_property": ["Our DFT code, r²SCAN single point (8 atoms, 60 k-points): 7 s on 4 vCPUs (Intel Xeon 6975P-C).", "Our DFT code, HSE06 single point with band energies (8 atoms, 5×5×5 k-mesh, bands at 2 k-points): 2.2 min on 16 vCPUs (AMD EPYC).", "Our DFT code, r²SCAN single point with band energies (8 atoms, 128 k-points, bands at 4 k-points): 18 s on 4 vCPUs (Intel Xeon 6975P-C).", "Our DFT code, r²SCAN DFPT Γ-point phonons, permittivity and Born charges with their ground state (8 atoms, 252 k-points, further k-points of its own for the field's response): 2.5 min on 16 vCPUs (AMD EPYC).", "pydefect, finite-size charge corrections, 6 runs: 2 to 3 s each on 4 vCPUs, summing to 16 s.", "Its runs, timed or not, include those on the perfect crystal, and any on an element, but not those behind its hull of competing phases."]}}